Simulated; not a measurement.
{"formula": "TlCuSbTe3", "space_group": "P2_1/m", "property": "electric field gradients and quadrupole couplings", "method": {"name": "r²SCAN+rVV10", "program": "dft", "known_error": "In our tests on 74 crystals, 83 quadrupole couplings of various elements lay typically 10% from the measured ones, and within 25% four times in five, though small ones can be far off."}, "notes": ["The gradients are for atoms at rest. Vzz is the tensor's principal value of largest size. A coupling is the size of eQVzz/h, for the isotope's tabulated quadrupole moment Q (Stone, IAEA, INDC(NDS)-0833, 2021). A site's number counts its element's sites in the structure's order.", "Spin–orbit coupling is left out, which can move the gradients at and beside Tl, Sb and Te. In our tests it moved some heavy elements' by next to nothing, and Bi's in Bi₂Se₃ by over half.", "We haven't compared a gradient at Tl with measurement, so the known error doesn't cover it."], "caution": "Some of these results are doubtful; see the notes after them.", "values": {"sites": {"Tl": {"Vzz_1e21_V_per_m2": -2.73, "asymmetry": 0.49}, "Cu": {"Vzz_1e21_V_per_m2": 2.55, "asymmetry": 0.54, "Vzz_axis": "at 66° to its shortest bond (to Cu)", "isotope": "63Cu", "quadrupole_coupling_size_MHz": 13.6, "highest_NQR_line_MHz": 7.1}, "Sb": {"Vzz_1e21_V_per_m2": 2.54, "asymmetry": 0.25, "isotope": "121Sb", "quadrupole_coupling_size_MHz": 33.4, "highest_NQR_line_MHz": 9.9}, "Te1": {"Vzz_1e21_V_per_m2": -17.4, "asymmetry": 0.25}, "Te2": {"Vzz_1e21_V_per_m2": 10.3, "asymmetry": 0.03}, "Te3": {"Vzz_1e21_V_per_m2": -24.3, "asymmetry": 0.34}}}, "structure": {"cell": {"a": 9.499, "b": 4.161, "c": 9.607, "beta": 106.41}, "sites": [["Tl", "2e", 0.2241, 0.25, 0.1847], ["Cu", "2e", 0.5631, 0.25, 0.0661], ["Sb", "2e", 0.1429, 0.25, 0.6659], ["Te", "2e", 0.476, 0.25, 0.784], ["Te", "2e", 0.8136, 0.25, 0.5469], ["Te", "2e", 0.8546, 0.25, 0.1087]], "relaxed_in": "r²SCAN+rVV10", "starting_structure": "a calculated one from the Alexandria database"}, "ground_state": {"method": "r²SCAN+rVV10", "program": "dft", "energy_above_hull_meV_per_atom": 28, "magnetic_order": "none"}, "notes_on_the_results": {"notes": ["By Löwdin's projections, Cu's d orbitals hold 9.76 electrons, and dxy + dx²−y² − (dxz + dyz)/2 − dz² is +0.06, with z along the axis of Vzz. These counts move charge from anions to cations, so they compare only between sites with like neighbours, and to about 0.03 electron. A positive imbalance makes Vzz more positive, but uneven p orbitals, which aren't counted, often outweigh it.", "At Tl, Sb, Te1, Te2 and Te3, a coarser mesh of k-points may change the gradient by up to a quarter, or by 0.04 × 10²¹ V/m² where it is small."]}, "run_times": {"this_property": ["r²SCAN+rVV10 single point with electric field gradients, 2 runs (12 atoms): 25 s (240 k-points) and 45 s (528 k-points) on 16 vCPUs (Intel Xeon).", "r²SCAN+rVV10 single point (12 atoms, 240 k-points): 37 s on 16 vCPUs (Intel Xeon).", "Together these used 29 vCPU-minutes."]}}